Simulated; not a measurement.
{"formula": "ZnSe2", "space_group": "Pa-3", "property": "band gap", "method": {"name": "HSE06, without phonons or spin–orbit coupling, but for the values that name the coupling", "program": "dft", "known_error": "In our tests on 150 semiconductors to which it gave 1 to 4 eV, HSE06 missed the measured gap by 0.3 eV on average, and was up to about 1 eV too narrow in ionic ones."}, "notes": ["HSE06's band edges were sought on its k-mesh, at points where the ground state's bands lie at or near their edges, and where its own levels pointed to a narrower gap. So a place that symmetry doesn't fix is usually taken from those bands, and is only rough.", "Coordinates of k are in the reciprocal axes of the conventional cell."], "values": {"band_gap_eV": 1.66, "gap_type": "indirect", "valence_top_at": "Γ", "conduction_bottom_at": "near k = (0.2, 0.2, 0.2)", "least_direct_gap_eV": 2.0, "least_direct_gap_at": "near k = (0.33, 0, 0)", "band_gap_with_spin_orbit_eV": 1.65}, "structure": {"cell": {"a": 6.307}, "sites": [["Zn", "4a", 0, 0, 0], ["Se", "8c", 0.3917, 0.3917, 0.3917]], "relaxed_in": "r²SCAN", "starting_structure": "a calculated one from the Materials Project"}, "ground_state": {"method": "r²SCAN", "program": "dft", "energy_above_hull_meV_per_atom": 135, "band_gap_eV": 1.14, "magnetic_order": "none"}, "notes_on_the_results": {"notes": ["The gap with spin–orbit coupling is HSE06's, less the 0.01 eV that the coupling takes from the gap in r²SCAN on this structure."]}, "run_times": {"this_property": ["HSE06 single point with band energies (12 atoms, 54 k-points, bands at 1 k-point): 32 s on 16 vCPUs (Intel Xeon).", "r²SCAN+SOC single point with band energies (12 atoms, 54 k-points, with a search for the band edges over many further k-points): 7 s on 16 vCPUs (AMD EPYC).", "Together these used 10 vCPU-minutes.", "Of these, the runs added for a study of the band edges with spin–orbit coupling (methods run: r²SCAN+SOC) used 1.9 vCPU-minutes.", "A calculation may also rest on runs that weren't added for it."]}}